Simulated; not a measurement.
{"case": "Sn in place of Ga at the interface of Pt(311) on GaN(10-10)", "method": "The results below are calculated by density functional theory, and not measured. Each follows the name of its functional. The learned potential PET-MAD relaxed 82 starting structures. From its lowest and displacements of the best, r²SCAN in our DFT code (PAW, 500 eV, Gaussian smearing of 0.1 eV) relaxed 18 to 0.02 eV/Å on a shifted 4×3 k-mesh, and gave the listed sites' values on 7×5. The slab has a dipole correction. Its two ends are held, at the distance that PET-MAD's relaxation or else the clean cell gave, unless r²SCAN's stress across it was over 0.3 GPa and so reset that. HSE06, also in our DFT code, ran on the whole cell at r²SCAN's structures. Its value is its difference from r²SCAN on 4×3, added to r²SCAN's. Taking that on 2×2 instead moves the energies and shifts that are given by up to 0.01 eV. For 4 of HSE06's sites our DFT code warned that a state with a gap or unpaired electrons might lie lower, which wasn't pursued. Band edges are the bulk crystal's in the same functional, placed in the cell by the potential at its atoms. For the lower density, only each region's lowest site, and any undistorted rival of a distorted one, were relaxed again by r²SCAN in a wider cell, with spin where they had it and values on 3×3. The meshes leave a change of under about 0.03 eV between the densities unresolved. A site has spin only where a moment is given. Nothing has spin–orbit coupling.", "check_against_measurements": "Too few measurements were found to check this method on compounds: r²SCAN missed 5 measured shifts of the barrier, all but one by hydrogen at an unknown density, by 0.06 eV (root mean square), against 0.14 eV for guessing no change. At contacts on Si and Ge the same method failed its checks of both segregation energies and shifts. No measurement tested a segregation or partition energy at a contact on a compound, which site is lowest, the barriers themselves, or any value in HSE06 or at the lower density.", "numerical_checks": "In 24 cases at contacts, r²SCAN single points in VASP came within 0.08 eV of our DFT code's for one segregation energy each and any shift, and a finer k-mesh moved those by up to 0.04 eV. A longer search found no lower site for that energy but for a form of Se in Si that only a dense sheet can take. A slab thinner by a fifth moved four dopants' energies at one contact by up to 0.07 eV from the semiconductor's interior and 0.13 eV from the metal's.", "limits": "This is one ordered interface at 0 K, with one dopant atom in each cell. It has no steps, dislocations, vacancies, clusters or second phases, which can dominate a real sample, and nothing tests whether so much of the dopant would dissolve.", "interface": "Calculated figures here are r²SCAN's, unless another method is named. Pt (fcc, space group Fm-3m, with a = 3.94 Å before straining) is laid with its (311) face on GaN(10-10), and its [1 −2 −1] direction along the semiconductor's [1 −2 1 0]. The semiconductor has r²SCAN's own lattice, and the contact is strained to fit it, by −1.1% along that direction and −2.8% across it. That leaves it under a mean compression of 3.6 GPa, which a relaxed film lacks. That stress raises a dopant's energy inside the contact by about 0.11 eV for each 5 Å³ that it adds, and does the opposite for one that shrinks the crystal. This orientation was picked because it fits a small cell, and needn't be the one in which a real film grows. The GaN ends in a plane of 3 Ga and 3 N. The next plane has 1 Pt, and the one over it 4 Pt. At the interface, 1 Pt lies off the contact's own sites, and is counted with it. The bonds from the semiconductor to the contact, up to 1.2 times the sum of the covalent radii, are 4 Ga–Pt of 2.41 to 2.87 Å and 3 N–Pt of 2.08 to 2.10 Å. The contact lacks 1 Pt, whose site 2.3 Å over the boundary is empty. The slab has 23 Å of the semiconductor under 15 Å of the contact. The contact's far face is held on the strained crystal's sites, and is bare. Hydrogen closes every bond of the semiconductor's far face. The learned potential PET-MAD searched over where the contact begins and how the two lie, with single atoms of Pt added or removed, and r²SCAN relaxed 10 of its lowest structures. The lowest of those was taken. Short anneals with that potential then found no lower arrangement of the same atoms. The search may have missed a lower structure, and kept only abrupt ones, so any mixing or further reaction of the two crystals is left out. The structure wasn't compared with a measured one.", "definitions": "The segregation energy is that of the cell with Sn on the lowest site found at the interface, less that with it on the lowest found in one side's interior, both in place of Ga. It is negative where the dopant prefers the interface, which reaches from about 4.0 Å under the boundary to 4.1 Å over it. The boundary is the height at which GaN, below, meets Pt. The energies in sites count from that lowest site at the interface. Every cell is neutral and has one dopant, so in an interior too the dopants form a sheet. Its carriers can pass to the other side, 1 to 2 nm away, so that reference isn't a bulk crystal's at a set Fermi level. The shift is the doped cell's barrier for electrons less the clean cell's, from the electrostatic potential at the deep atoms of each side, so that it includes any band bending in the first 1 to 2 nm. The barrier for holes changes by as much the other way. A barrier lies between the Fermi level and a band edge of bulk GaN, and is negative where the Fermi level is in that band. It wasn't tried in place of N or Pt or as an interstitial, where it may lie lower.", "warnings": ["Inside GaN the dopant trades some charge with Pt, which lowers that reference by an amount that depends on its depth and density.", "Some of these results are doubtful; see the notes after them."], "dopant_density_in_1e14_per_cm2": 2.02, "segregation_energy_eV": {"from the interior of GaN": {"r2SCAN": -2.29, "HSE06": -2.45}}, "electron_barrier_shift_eV": {"r2SCAN": -0.26, "HSE06": -0.28}, "lowest_site_at_the_interface": {"relaxed_in": "r2SCAN", "place": "the first atomic layer of GaN", "sort": "in place of Ga", "height_over_the_boundary_A": -0.6, "neighbours": "3 N at 2.08 to 2.18 Å and 2 Pt at 2.55 to 2.87 Å", "replaces_atom": 103}, "barriers_eV": {"r2SCAN": {"clean": {"for electrons": 1.44, "for holes": 0.92}, "doped": {"for electrons": 1.18, "for holes": 1.18}}, "HSE06": {"clean": {"for electrons": 1.94, "for holes": 1.25}, "doped": {"for electrons": 1.66, "for holes": 1.53}}}, "at_a_lower_density_in_r2SCAN": {"dopant_density_in_1e14_per_cm2": 0.67, "segregation_energy_eV": {"from the interior of GaN": -1.5}, "electron_barrier_shift_eV": -0.08, "neighbours_at_the_interface": "3 N at 2.08 to 2.15 Å and 2 Pt at 2.53 to 2.98 Å"}, "sites": [{"relaxed_in": "r2SCAN", "place": "the interior of GaN", "sort": "in place of Ga", "height_over_the_boundary_A": -12.9, "neighbours": "4 N at 2.04 to 2.06 Å", "replaces_atom": 55, "counts_as_the_interface": false, "energy_eV": {"r2SCAN": 2.29, "HSE06": 2.45}, "raises_the_upper_ends_levels_against_the_lowers_by_eV": {"r2SCAN": 2.2}}, {"relaxed_in": "r2SCAN", "place": "the sixth atomic layer of GaN", "sort": "in place of Ga", "height_over_the_boundary_A": -7.4, "neighbours": "4 N at 2.03 to 2.07 Å", "replaces_atom": 63, "counts_as_the_interface": false, "energy_eV": {"r2SCAN": 1.77}, "raises_the_upper_ends_levels_against_the_lowers_by_eV": {"r2SCAN": 1.76}}, {"relaxed_in": "r2SCAN", "place": "the third atomic layer of GaN", "sort": "in place of Ga", "height_over_the_boundary_A": -3.6, "neighbours": "4 N at 2.04 to 2.07 Å", "replaces_atom": 99, "counts_as_the_interface": true, "energy_eV": {"r2SCAN": 1.11, "HSE06": 1.11}, "electron_barrier_shift_eV": {"r2SCAN": -1.2, "HSE06": -1.32}}, {"relaxed_in": "r2SCAN", "place": "the second atomic layer of GaN", "sort": "in place of Ga", "height_over_the_boundary_A": -1.7, "neighbours": "4 N at 2.02 to 2.12 Å", "replaces_atom": 111, "counts_as_the_interface": true, "energy_eV": {"r2SCAN": 0.7}, "electron_barrier_shift_eV": {"r2SCAN": -0.66}}, {"relaxed_in": "r2SCAN", "place": "the first atomic layer of GaN", "sort": "in place of Ga", "height_over_the_boundary_A": -0.9, "neighbours": "3 N at 2.07 to 2.08 Å and 1 Pt at 2.45 Å", "replaces_atom": 113, "counts_as_the_interface": true, "energy_eV": {"r2SCAN": 0.48}, "electron_barrier_shift_eV": {"r2SCAN": -0.32}}, {"relaxed_in": "r2SCAN", "place": "the first atomic layer of GaN", "sort": "in place of Ga", "height_over_the_boundary_A": -0.7, "neighbours": "3 N at 2.10 to 2.14 Å and 3 Pt at 2.64 to 2.91 Å", "replaces_atom": 93, "counts_as_the_interface": true, "energy_eV": {"r2SCAN": 0.03, "HSE06": 0.02}, "electron_barrier_shift_eV": {"r2SCAN": -0.24, "HSE06": -0.27}}, {"relaxed_in": "r2SCAN", "place": "the first atomic layer of GaN", "sort": "in place of Ga", "height_over_the_boundary_A": -0.6, "neighbours": "3 N at 2.08 to 2.18 Å and 2 Pt at 2.55 to 2.87 Å", "replaces_atom": 103, "counts_as_the_interface": true, "energy_eV": {"r2SCAN": 0.0, "HSE06": 0.0}, "electron_barrier_shift_eV": {"r2SCAN": -0.26, "HSE06": -0.28}}], "change_in_an_electrons_potential_energy": {"about": "In r²SCAN, with the dopant on that lowest site: the median over the other atoms in slices of 4 Å, against the deep atoms of GaN.", "height_over_the_boundary_A": [-24, -22, -18, -14, -10, -6, -2, 2, 6, 10, 14], "eV": [0.0, 0.0, 0.0, 0.0, 0.01, 0.01, 0.01, 0.25, 0.26, 0.25, 0.26]}, "structures": {"about": "Cartesian positions in Å, both relaxed in r²SCAN. The doped one has the lowest site at the interface, and began from PET-MAD's relaxed structure. Atoms count from 1.", "cell": [[3.1829, 5.1839, 0.0], [-6.3657, 5.1839, 0.0], [0.0, 0.0, 54.2164]], "boundary_z": 32.01, "held_atoms": [1, 2, 3, 4, 17, 18, 19, 20, 33, 34, 35, 36, 49, 50, 51, 52, 53, 54, 141, 142, 149, 150, 157, 158, 165, 166], "clean": ["Ga 0.003 0.055 7.989", "N -3.180 8.450 8.123", "Ga -4.771 7.757 9.000", "N -4.771 5.823 8.976", "Ga -4.773 5.187 10.806", "N -1.590 8.416 10.818", "Ga -3.182 7.775 11.741", "N -3.182 5.823 11.734", "Ga -3.183 5.186 13.571", "N -3.183 3.232 13.575", "Ga -1.592 7.777 14.494", "N -1.592 5.824 14.492", "Ga -1.594 5.186 16.330", "N -1.594 3.233 16.331", "Ga -3.186 2.594 17.249", "N -0.002 5.825 17.249", "Ga 0.003 5.239 7.989", "N 0.003 3.266 8.123", "Ga -1.588 2.573 9.001", "N 1.595 5.823 8.976", "Ga 1.593 5.187 10.806", "N 1.593 3.232 10.818", "Ga 0.001 2.591 11.741", "N 0.001 0.639 11.734", "Ga -6.366 5.186 13.571", "N -3.183 8.416 13.575", "Ga -4.775 7.777 14.494", "N -4.775 5.824 14.492", "Ga -4.776 5.186 16.330", "N -1.594 8.417 16.331", "Ga -3.185 7.778 17.250", "N -3.185 5.825 17.249", "Ga -3.180 5.239 7.989", "N -3.180 3.266 8.123", "Ga -1.588 7.757 9.000", "N -1.588 5.823 8.976", "Ga -1.590 5.187 10.806", "N -1.590 3.232 10.818", "Ga -3.182 2.591 11.741", "N 0.001 5.823 11.734", "Ga 0.000 5.186 13.571", "N -0.001 3.233 13.575", "Ga -1.592 2.593 14.494", "N 1.591 5.824 14.492", "Ga 1.589 5.186 16.330", "N 1.589 3.233 16.331", "Ga -0.002 2.594 17.249", "N -0.002 0.641 17.249", "H 0.003 0.512 6.500", "H -3.180 8.093 7.168", "H 0.004 5.696 6.500", "H 0.003 2.909 7.168", "H -3.180 5.697 6.500", "H -3.180 2.909 7.168", "Ga -0.004 5.186 19.086", "N -0.004 3.233 19.086", "Ga -1.596 2.594 20.004", "N 1.587 5.825 20.005", "Ga 1.585 5.186 21.843", "N 1.585 3.233 21.843", "Ga -0.008 2.594 22.761", "N -0.009 0.641 22.765", "Ga 3.170 5.188 24.605", "N -3.191 8.418 24.598", "Ga -3.187 5.186 19.088", "N -3.187 3.233 19.087", "Ga -1.595 7.779 20.006", "N -1.595 5.826 20.006", "Ga -1.596 5.187 21.843", "N -1.597 3.234 21.841", "Ga -3.186 2.595 22.762", "N -0.005 5.826 22.762", "Ga -0.007 5.187 24.600", "N -0.011 3.234 24.596", "Ga -6.369 5.186 19.087", "N -3.187 8.417 19.087", "Ga -4.779 7.778 20.006", "N -4.778 5.825 20.008", "Ga -4.780 5.187 21.847", "N -1.596 8.418 21.845", "Ga -3.189 7.779 22.761", "N -3.186 5.826 22.764", "Ga -3.186 5.187 24.603", "N -3.184 3.234 24.599", "Ga 1.579 2.598 25.512", "N -4.782 5.829 25.510", "Ga -4.785 5.186 27.345", "N -1.593 8.418 27.337", "Ga -3.191 7.770 28.231", "N -3.190 5.826 28.246", "Ga -3.184 5.212 30.094", "N -3.186 3.259 30.089", "Ga -1.627 7.899 31.062", "N -1.657 5.940 31.061", "Ga -1.595 2.595 25.527", "N 1.576 5.827 25.530", "Ga 1.567 5.197 27.377", "N 1.577 3.245 27.344", "Ga 0.008 2.612 28.294", "N -0.010 0.662 28.254", "Ga -3.205 10.353 30.075", "N -3.207 8.422 30.034", "Ga -4.743 7.758 31.079", "N -4.803 5.825 30.945", "Ga -1.595 7.776 25.508", "N -1.592 5.822 25.527", "Ga -1.588 5.181 27.370", "N -1.593 3.229 27.372", "Ga -0.017 7.768 28.272", "N -0.019 5.814 28.350", "Ga -0.033 5.197 30.253", "N 0.025 3.252 30.167", "Ga -1.600 2.587 30.979", "N 1.622 5.834 31.016", "Pt 2.011 5.573 33.048", "Pt 0.577 2.207 34.222", "Pt 2.153 4.237 35.492", "Pt -5.792 6.114 36.656", "Pt -4.216 8.026 37.919", "Pt -1.785 3.054 33.333", "Pt -0.183 4.943 34.361", "Pt -1.847 1.635 35.580", "Pt -0.261 3.526 36.775", "Pt 1.338 5.441 37.948", "Pt -2.341 5.676 33.024", "Pt -1.047 7.704 34.253", "Pt -2.661 4.301 35.515", "Pt -1.091 6.170 36.737", "Pt -2.664 2.859 37.962", "Pt -4.751 4.704 32.700", "Pt -3.456 6.788 35.441", "Pt -1.843 8.773 36.655", "Pt -3.439 5.450 37.940", "Pt -3.514 8.194 33.199", "Pt -5.812 4.751 39.122", "Pt -4.232 6.637 40.386", "Pt -2.640 8.533 41.590", "Pt -4.232 5.237 42.849", "Pt -2.639 7.140 44.046", "Pt -4.255 3.844 45.312", "Pt -2.698 5.725 46.494", "Pt -1.103 7.622 47.716", "Pt -0.257 2.157 39.173", "Pt 1.342 4.051 40.374", "Pt -0.246 0.752 41.588", "Pt 1.346 2.649 42.826", "Pt -3.428 9.728 44.034", "Pt -5.047 6.437 45.300", "Pt -3.494 8.317 46.494", "Pt -5.081 5.030 47.716", "Pt -1.063 4.747 39.201", "Pt 0.533 6.641 40.410", "Pt -1.051 3.346 41.629", "Pt 0.549 5.241 42.846", "Pt -1.037 1.950 44.044", "Pt 0.526 3.844 45.300", "Pt 2.076 5.725 46.494", "Pt 0.489 2.438 47.716", "Pt -1.850 7.338 39.165", "Pt -3.448 4.044 40.408", "Pt -1.849 5.941 41.624", "Pt -0.257 7.830 42.865", "Pt -1.843 4.544 44.053", "Pt -0.274 6.433 45.310", "Pt -1.902 3.133 46.494", "Pt -0.307 5.030 47.716"], "doped": ["Ga 0.003 0.055 7.883", "N -3.180 8.450 8.017", "Ga -4.771 7.757 8.894", "N -4.771 5.823 8.869", "Ga -4.777 5.183 10.699", "N -1.594 8.412 10.713", "Ga -3.186 7.768 11.636", "N -3.186 5.816 11.629", "Ga -3.191 5.174 13.466", "N -3.192 3.220 13.471", "Ga -1.601 7.763 14.390", "N -1.600 5.810 14.389", "Ga -1.605 5.166 16.226", "N -1.606 3.213 16.228", "Ga -3.198 2.572 17.147", "N -0.014 5.803 17.147", "Ga 0.003 5.239 7.883", "N 0.003 3.266 8.017", "Ga -1.588 2.573 8.894", "N 1.595 5.823 8.870", "Ga 1.589 5.183 10.700", "N 1.588 3.228 10.713", "Ga -0.003 2.584 11.636", "N -0.003 0.632 11.629", "Ga -6.374 5.174 13.466", "N -3.192 8.404 13.471", "Ga -4.783 7.763 14.390", "N -4.783 5.810 14.389", "Ga -4.788 5.166 16.226", "N -1.606 8.397 16.228", "Ga -3.198 7.756 17.147", "N -3.197 5.803 17.148", "Ga -3.180 5.239 7.883", "N -3.180 3.266 8.017", "Ga -1.588 7.757 8.894", "N -1.588 5.823 8.869", "Ga -1.594 5.183 10.699", "N -1.594 3.228 10.713", "Ga -3.186 2.585 11.636", "N -0.003 5.816 11.629", "Ga -0.008 5.174 13.466", "N -0.009 3.220 13.471", "Ga -1.601 2.579 14.390", "N 1.583 5.810 14.389", "Ga 1.578 5.166 16.226", "N 1.577 3.213 16.228", "Ga -0.015 2.572 17.146", "N -0.014 0.619 17.147", "H 0.003 0.512 6.394", "H -3.180 8.093 7.062", "H 0.004 5.696 6.394", "H 0.003 2.909 7.062", "H -3.180 5.697 6.394", "H -3.180 2.909 7.062", "Ga -0.020 5.159 18.985", "N -0.020 3.206 18.985", "Ga -1.612 2.565 19.903", "N 1.571 5.796 19.905", "Ga 1.566 5.152 21.742", "N 1.565 3.198 21.741", "Ga -0.027 2.557 22.658", "N -0.028 0.604 22.666", "Ga 3.147 5.145 24.505", "N -3.219 8.375 24.498", "Ga -3.202 5.159 18.986", "N -3.204 3.206 18.985", "Ga -1.612 7.749 19.905", "N -1.611 5.796 19.906", "Ga -1.616 5.153 21.744", "N -1.618 3.200 21.741", "Ga -3.208 2.559 22.662", "N -0.024 5.789 22.663", "Ga -0.028 5.145 24.500", "N -0.032 3.192 24.493", "Ga -6.385 5.159 18.985", "N -3.203 8.390 18.986", "Ga -4.795 7.748 19.903", "N -4.794 5.795 19.907", "Ga -4.800 5.152 21.746", "N -1.617 8.382 21.745", "Ga -3.211 7.741 22.660", "N -3.208 5.788 22.666", "Ga -3.212 5.145 24.505", "N -3.211 3.192 24.502", "Ga 1.553 2.553 25.417", "N -4.809 5.784 25.418", "Ga -4.816 5.137 27.255", "N -1.637 8.369 27.241", "Ga -3.234 7.722 28.151", "N -3.214 5.780 28.142", "Ga -3.194 5.154 29.980", "N -3.219 3.206 29.932", "Ga -1.642 7.853 30.922", "N -1.677 5.906 30.941", "Ga -1.616 2.550 25.419", "N 1.556 5.781 25.435", "Ga 1.547 5.146 27.283", "N 1.542 3.194 27.253", "Ga -0.026 2.557 28.201", "N -0.035 0.606 28.186", "Ga -3.244 10.291 30.015", "N -3.271 8.361 29.968", "Sn -4.861 7.707 31.306", "N -4.809 5.663 30.904", "Ga -1.626 7.733 25.409", "N -1.615 5.779 25.424", "Ga -1.615 5.132 27.264", "N -1.615 3.179 27.259", "Ga -0.042 7.713 28.141", "N -0.044 5.761 28.238", "Ga -0.063 5.175 30.144", "N -0.065 3.216 30.070", "Ga -1.695 2.555 30.913", "N 1.585 5.798 30.946", "Pt 1.915 5.671 33.015", "Pt 0.549 2.308 34.005", "Pt 2.157 4.303 35.495", "Pt -5.764 6.201 36.589", "Pt -4.208 8.081 37.907", "Pt -1.876 3.164 33.238", "Pt -0.202 4.967 34.395", "Pt -1.802 1.707 35.523", "Pt -0.238 3.574 36.766", "Pt 1.367 5.505 37.926", "Pt -2.246 5.836 32.952", "Pt -1.024 7.712 34.394", "Pt -2.641 4.366 35.540", "Pt -1.074 6.219 36.771", "Pt -2.654 2.917 37.951", "Pt -4.417 4.458 32.601", "Pt -3.476 6.833 35.393", "Pt -1.852 8.848 36.686", "Pt -3.442 5.518 37.946", "Pt -3.365 8.374 33.255", "Pt -5.809 4.805 39.118", "Pt -4.230 6.682 40.390", "Pt -2.638 8.569 41.599", "Pt -4.233 5.266 42.855", "Pt -2.640 7.157 44.048", "Pt -4.255 3.851 45.312", "Pt -2.698 5.725 46.494", "Pt -1.103 7.622 47.716", "Pt -0.244 2.209 39.156", "Pt 1.348 4.096 40.365", "Pt -0.244 0.787 41.577", "Pt 1.345 2.677 42.825", "Pt -3.430 9.748 44.035", "Pt -5.050 6.445 45.302", "Pt -3.494 8.317 46.494", "Pt -5.081 5.030 47.716", "Pt -1.059 4.793 39.205", "Pt 0.541 6.686 40.390", "Pt -1.046 3.380 41.622", "Pt 0.553 5.270 42.834", "Pt -1.036 1.969 44.038", "Pt 0.526 3.853 45.297", "Pt 2.076 5.725 46.494", "Pt 0.489 2.438 47.716", "Pt -1.847 7.390 39.174", "Pt -3.450 4.089 40.410", "Pt -1.847 5.976 41.627", "Pt -0.254 7.856 42.860", "Pt -1.841 4.561 44.052", "Pt -0.272 6.443 45.306", "Pt -1.902 3.133 46.494", "Pt -0.307 5.030 47.716"]}, "notes_on_the_results": {"warnings": ["In r²SCAN a site about halfway to the interior of GaN differs from the like site there by −0.52 eV, so that reference depends on its depth or its neighbours.", "In r²SCAN the segregation energy from GaN changes by +0.79 eV at the lower density, so the main value isn't a lone dopant's."]}, "run_times": ["r²SCAN relaxation in our DFT code, 20 runs (166 atoms): 483 to 998 s each on 16 vCPUs (AMD EPYC).", "search of the dopant's sites with the learned potential PET-MAD (166 atoms): 430 s on 16 vCPUs (AMD EPYC).", "r²SCAN single point in our DFT code, 21 runs (166 atoms): 90 to 948 s each on 16 vCPUs (AMD EPYC).", "HSE06 single point in our DFT code, 5 runs (166 atoms): 323 to 1,030 s each on 60 vCPUs (AMD EPYC, Intel Xeon).", "HSE06 single point in our DFT code, 5 runs (166 atoms): 197 to 248 s each on 32 vCPUs (AMD EPYC).", "r²SCAN relaxation in our DFT code, 5 runs (498 atoms): 1,087 to 1,788 s each on 60 vCPUs (Intel Xeon).", "r²SCAN single point in our DFT code, 3 runs (498 atoms): 662 to 1,286 s each on 60 vCPUs (Intel Xeon).", "r²SCAN band edges of a bulk crystal in our DFT code, 2 runs (4 atoms): 7 to 9 s each on 16 vCPUs (AMD EPYC).", "HSE06 band edges of a bulk crystal in our DFT code (4 atoms): 11 s on 16 vCPUs (AMD EPYC)."]}